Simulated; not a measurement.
{"formula": "CaCe2PN5", "space_group": "I4/mcm", "property": "relaxed structure and formation energy", "method": {"name": "r²SCAN", "program": "dft", "known_error": "On compounds other than oxides and halides in our tests, it missed measured formation enthalpies by 0.06 eV per atom and volumes by 1.6% on average."}, "notes": ["A learned potential took the relaxation's first steps, and DFT finished it. No distortion of lower symmetry was looked for, except any that an order of spins or orbitals brings, so the crystal may be unstable against one.", "The hull is built from a list of measured and predicted phases of these elements, in the same method. Most of those were relaxed by a learned potential and then loosely by DFT, which in a few left the potential's cell as it was.", "A label such as N1 counts that element's sites, in the structure's order.", "The formation energy is relative to fcc Ca, fcc Ce, black P (measured enthalpies usually start from red P or else from white P, which lies higher) and N₂ molecules.", "Our list of phases has no other structure of this formula, so none was compared."], "caution": "Some of these results are doubtful; see the notes after them.", "structure": {"cell": {"a": 6.657, "c": 10.567}, "sites": [["Ca", "4a", 0, 0, 0.25], ["Ce", "8h", 0.1864, 0.6864, 0], ["P", "4b", 0, 0.5, 0.25], ["N", "4c", 0, 0, 0], ["N", "16l", 0.1342, 0.6342, 0.3501]], "relaxed_in": "r²SCAN", "before_relaxation": {"source": "a calculated one from the Alexandria database", "space_group": "I4/mcm", "cell": {"a": 6.68, "c": 10.632}, "sites": [["Ca", "4a", 0, 0, 0.25], ["Ce", "8h", 0.1867, 0.6867, 0], ["P", "4b", 0, 0.5, 0.25], ["N", "4c", 0, 0, 0], ["N", "16l", 0.1344, 0.6344, 0.3502]]}}, "values": {"formation_energy_eV_per_atom": -1.408, "energy_above_hull_meV_per_atom": 25, "cohesive_energy_eV_per_atom": 5.56, "band_gap_eV": 0.62, "gap_is_direct": false, "least_direct_gap_eV": 0.77, "density_g_per_cm3": 5.98, "volume_Å3_per_atom": 13.01, "magnetic_order": "none", "dimensions_of_bonding": 3, "is_polar": false, "nearest_neighbours_Å": {"P–N": 1.65, "Ce–N": 2.32, "Ca–N": 2.64}, "neighbours": {"Ca": "10 N (2 at 2.64 and 8 at 2.80 Å)", "Ce": "8 N (2 at 2.32, 2 at 2.43 and 4 at 2.68 Å)", "P": "4 N at 1.65 Å", "N1": "4 Ce at 2.43 Å and 2 Ca at 2.64 Å", "N2": "1 P at 1.65 Å, 3 Ce (1 at 2.32 and 2 at 2.68 Å) and 2 Ca at 2.80 Å"}, "shortest_distances_of_other_pairs_Å": {"Ce–Ce": 3.43, "Ca–Ce": 3.59}, "lowest_mixture_of_other_formulas": [{"formula": "Ce2PN4", "space_group": "Pnma", "share_of_atoms": 0.389, "formation_energy_eV_per_atom": -1.49, "structure_is_by_analogy": true}, {"formula": "Ca2PN3", "space_group": "Cmce", "share_of_atoms": 0.333, "formation_energy_eV_per_atom": -1.33, "structure_is_from": "the Materials Project"}, {"formula": "Ce3N4", "space_group": "R-3m", "share_of_atoms": 0.259, "formation_energy_eV_per_atom": -1.582, "structure_is_by_analogy": true}, {"formula": "N2", "space_group": "Pa-3", "share_of_atoms": 0.018, "formation_energy_eV_per_atom": -0.016, "structure_is_from": "the Materials Project"}], "energy_above_that_mixture_meV_per_atom": 25}, "notes_on_the_results": {"notes": ["With a gap as narrow as this crystal's, r²SCAN can put the wrong valley lowest, as it does in Ge.", "Through its 10 N, Ca shares faces with 8 Ce, edges with 4 Ca and 4 P, and corners with 2 Ca and 8 Ce. Through its 8 N, Ce shares faces with 4 Ca and 5 Ce, edges with 2 P, and corners with 4 Ca, 2 Ce and 2 P. Through its 4 N, P shares edges with 4 Ca and 4 Ce, and corners with 4 Ce.", "The relaxed crystal is itself among the listed phases, one from Alexandria.", "No moments survive from a start with parallel spins.", "The band gap is indirect, from the zone-boundary point k = (0, 0, 1) to Γ. The least direct gap lies at the zone-boundary point k = (0, 0, 1). Here k is in the reciprocal axes of the conventional cell.", "At its size, the gap in r²SCAN is typically 20 to 40% too narrow, by our tests, and can be under half the real one."]}, "run_times": {"relaxation_and_ground_state": ["The learned potential PET-MAD, first guess at the structure, which DFT may not use (18 atoms): 16 s on 4 vCPUs (AMD EPYC).", "r²SCAN single point, 3 runs (18 atoms): from 27 s (75 k-points, spin-polarised) to 34 s (6×6×6 k-mesh) on 4 vCPUs, summing to 91 s.", "r²SCAN relaxation (18 atoms, 75 k-points, 6 steps): 57 s on 4 vCPUs (Intel Xeon 6975P-C).", "r²SCAN single point with band energies, 2 runs (18 atoms, 5×5×5 k-mesh): 11 s (bands at 6 k-points) and 70 s (bands at 59 k-points) on 4 vCPUs.", "Together these used 16 vCPU-minutes."]}}